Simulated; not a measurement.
{"formula": "MnCr2S4", "space_group": "Fd-3m", "property": "refractive index and optical absorption", "method": {"name": "r²SCAN by independent particles, moved to HSE06's gap, without excitons, local fields, phonons or spin–orbit coupling", "program": "dft", "known_error": "We have no test on magnets, and in our tests on 54 other crystals with direct gaps over 1.2 eV, it missed the refractive index measured below the gap by 3% on average."}, "notes": ["In a magnet one shift for all transitions is crude, and those within an ion's own shell, which colour many such crystals, are missing.", "HSE06 can open a false gap in a magnetic chalcogenide, pnictide or intermetallic compound of V, Cr, Fe, Co or Ni that is really a metal, or make a real gap far too wide: in one of our tests three times the measured one.", "The onsets share the error of HSE06's gap. In our tests on 44 magnetic insulators of 3d metals, HSE06 missed the measured gap, mostly an edge of absorption, by 0.7 eV on average, and was usually too wide.", "The remaining notes are on the crystal's structure and ground state.", "r²SCAN can choose the wrong magnetic order, or give one to a crystal that really has none."], "caution": "Some of these results are doubtful; see the notes after them.", "structure": {"origin_choice": 2, "cell": {"a": 10.105}, "sites": [["Mn", "8a", 0.125, 0.125, 0.125], ["Cr", "16d", 0.5, 0.5, 0.5], ["S", "32e", 0.2612, 0.2612, 0.2612]], "relaxed_in": "r²SCAN", "starting_structure": "a measured one from the Crystallography Open Database"}, "values": {"refractive_index_at_long_wavelengths": 2.73, "electronic_permittivity": 7.47, "refractive_index_at_589_nm": 3.02, "abbe_number": null, "onset_of_direct_absorption_at_1_per_μm_eV": 2.58, "onset_above_band_gap_eV": 0.38, "onset_of_direct_absorption_at_10_per_μm_eV": 2.8, "direct_absorption_at_589_nm_per_μm": 0, "efficiency_of_an_ideal_solar_cell_0.5_μm_thick_by_direct_absorption_percent": 9.0}, "ground_state": {"method": "r²SCAN", "program": "dft", "energy_above_hull_meV_per_atom": 0, "magnetic_order": "ferrimagnetic"}, "notes_on_the_results": {"notes": ["Every transition is moved up by 1.10 eV, which makes the least direct gap 2.58 eV, as in HSE06. The band gap in HSE06 is 2.20 eV, and without phonons nothing is absorbed between the two.", "The transition across r²SCAN's least direct gap, at X, is weak: its Kane energy 2|p|²/m is 0.79 eV, as a mean over polarisations. That is summed over the 2 transitions within about 0.03 eV of the lowest. The first transition at that point whose mean Kane energy is 1 eV or more lies 1.26 eV higher.", "Up to 10 eV, the mean ε₂, smoothed, has peaks of 9.3 at 3.9 eV, 8.4 at 4.3 eV and 9.2 at 5.7 eV.", "The index rises by 0.4164 from 656 to 486 nm, for an Abbe number of 4.8, which doesn't count, since the crystal absorbs at or near those wavelengths.", "Sunlight (AM1.5G) offers 10.6 mA/cm² above the band gap of 2.20 eV, of which a film 500 nm thick on a mirror, with no reflection at its front, absorbs 5.2. With only the radiative loss of a perfect absorber with that gap, a film's efficiency would be 9.0%. That counts only direct absorption. With so indirect a gap a real film also absorbs with a phonon's help, as silicon does, and could be far more efficient.", "The remaining notes are on the crystal's structure and ground state.", "Without a U, the gap in r²SCAN of a compound with moments on an open d shell can be several times too narrow."]}, "run_times": {"this_property": ["HSE06 single point with band energies (14 atoms, 3×3×3 k-mesh, bands at 3 k-points, spin-polarised): 53 s on 16 vCPUs (AMD EPYC).", "r²SCAN single point with independent-particle optics, 2 runs (14 atoms, 6×6×6 k-mesh, spin-polarised): 2.0 min (1 k-point for the optics, 50 empty bands) and 16 min (82 empty bands) on 4 vCPUs (AMD EPYC).", "Together these used 88 vCPU-minutes."]}}